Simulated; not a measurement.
{"formula": "FrAgF3", "space_group": "I4/mcm", "property": "refractive index and optical absorption", "method": {"name": "r²SCAN by independent particles, moved to HSE06's gap, without excitons, local fields, phonons or spin–orbit coupling", "program": "dft", "known_error": "We have no test on magnets, and in our tests on 54 other crystals with direct gaps over 1.2 eV, it missed the refractive index measured below the gap by 3% on average."}, "notes": ["The onsets share the error of HSE06's gap. We have no test on such magnets, and in our tests on 44 magnetic insulators of 3d metals HSE06 missed the measured gap by 0.7 eV on average.", "The remaining notes are on the crystal's structure and ground state.", "Nearly all the compounds of Fr from which the hull is built are copies of like elements' compounds, so a missing competing phase is likelier than usual.", "r²SCAN can choose the wrong magnetic order, or give one to a crystal that really has none."], "caution": "Some of these results are doubtful; see the notes after them.", "structure": {"cell": {"a": 6.573, "c": 8.608}, "sites": [["Fr", "4a", 0, 0, 0.25], ["Ag", "4d", 0, 0.5, 0], ["F", "4b", 0, 0.5, 0.25], ["F", "8h", 0.2228, 0.7228, 0]], "relaxed_in": "r²SCAN", "starting_structure": "a guess, made by putting other elements into another crystal's structure, with its cell estimated from like compounds, by learned potentials and a fit to DFT's volumes"}, "values": {"refractive_index_at_long_wavelengths": 2.16, "electronic_permittivity": 4.65, "refractive_index_at_589_nm": 2.68, "refractive_index_at_589_nm_by_polarisation": {"across c": 2.13, "along c": 3.52}, "birefringence_at_long_wavelengths": 0.661, "birefringence_at_589_nm": 1.38, "abbe_number": null, "onset_of_direct_absorption_at_1_per_μm_eV": 2.25, "onset_above_band_gap_eV": 0.13, "onset_of_direct_absorption_at_10_per_μm_eV": 2.5, "direct_absorption_at_589_nm_per_μm": 0, "efficiency_of_an_ideal_solar_cell_0.5_μm_thick_by_direct_absorption_percent": 16.9}, "ground_state": {"method": "r²SCAN", "program": "dft", "energy_above_hull_meV_per_atom": 0, "magnetic_order": "antiferromagnetic"}, "notes_on_the_results": {"notes": ["Every transition is moved up by 1.78 eV, which makes the least direct gap 2.12 eV, as in HSE06. That is also its band gap.", "The transition across r²SCAN's least direct gap is forbidden or nearly so: its Kane energy 2|p|²/m is under 0.01 eV. The first transition at that point whose mean Kane energy is 1 eV or more lies 0.58 eV higher.", "Some polarisation reaches 1 per μm at 2.21 eV, and at 2.37 eV all of them do, a spread of 0.16 eV. By axis, it is first reached at 2.37 eV across c and 2.21 eV along c.", "Up to 9 eV, the mean ε₂, smoothed by 0.1 eV, has peaks of 14 at 2.8 eV and 0.78 at 6.3 eV.", "The mean index rises by 0.9288 from 656 to 486 nm, for an Abbe number of 1.8, which doesn't count, since the crystal absorbs at or near those wavelengths.", "Sunlight (AM1.5G) offers 12.2 mA/cm² above the band gap of 2.12 eV, of which a film 500 nm thick on a mirror, with no reflection at its front, absorbs 10.1. With only the radiative loss of a perfect absorber with that gap, a film's efficiency would be 16.9%. That is as uncertain as the absorption near the edge.", "The shift exceeds the gap that it corrects, so the strength of the absorption near the edge is uncertain. Where that absorption is strong, the index is uncertain too, even at long wavelengths. In a magnet one shift for all transitions is crude, and those within an ion's own shell, which colour many such crystals, are missing.", "The remaining notes are on the crystal's structure and ground state.", "Without a U, the gap in r²SCAN of a compound with moments on an open d shell can be several times too narrow."]}, "run_times": {"this_property": ["HSE06 single point with band energies (20 atoms, 18 k-points, bands at 2 k-points, spin-polarised): 18 s on 32 vCPUs (Intel Xeon).", "r²SCAN single point with independent-particle optics, 2 runs (20 atoms, 96 k-points, spin-polarised): 31 s (1 k-point for the optics, 25 empty bands) and 13 min (73 empty bands, k·p interpolation between the k-points) on 16 vCPUs (Intel Xeon).", "Together these used 3.9 vCPU-hours."]}}